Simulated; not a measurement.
{"formula": "Cs2Te5", "space_group": "Cmcm", "property": "Seebeck coefficient against doping and temperature", "of": {"carriers": "holes"}, "method": {"name": "Boltzmann equation at a constant relaxation time, on r²SCAN's bands with spin–orbit coupling and without rVV10", "program": "The DFT code and BoltzTraP2 26.3.1", "known_error": "In our tests on 18 doped crystals with gaps under 1 eV in r²SCAN, it missed 76 measured coefficients by 24 μV/K in the median, and nine in ten by under 100. Our checks add no k-points between the lines that a note describes, so a value can occasionally be off by several times what they show, above all where many bands cross near an edge, as in a supercell."}, "notes": ["Each mass is that of one parabolic band with as many holes and the same conductivity or Seebeck coefficient. Those are of the holes alone, and count the undoped crystal's own among them.", "The values without an axis are for grains of all orientations side by side.", "While one sign of carrier conducts, the coefficient depends on how the relaxation time changes with energy, and not on its length. The second set of values has scattering in proportion to the density of states, which in doped crystals missed measurements by more, nearly always falling short, and sometimes had the wrong sign.", "Doping only moves the Fermi level in the static crystal's bands, which is crude at 10²¹ per cm³. Phonon drag and polarons are left out, and whether the crystal can be so doped or so heated isn't calculated.", "The remaining notes are on the crystal's structure and ground state.", "Without spin–orbit coupling, a narrow gap in r²SCAN+rVV10 of a compound of Sb, Te, Hg or Tl can be too wide as well as too narrow."], "caution": "Some of these results are doubtful; see the notes after them.", "structure": {"cell": {"a": 9.37, "b": 12.266, "c": 10.166}, "sites": [["Cs", "4c", 0, 0.0689, 0.25], ["Cs", "4c", 0, 0.711, 0.25], ["Te", "4c", 0, 0.3881, 0.25], ["Te", "16h", 0.2317, 0.3915, 0.0386]], "relaxed_in": "r²SCAN+rVV10", "starting_structure": "a calculated one from the Materials Project"}, "values": {"net_doping_per_cm3": [1e+18, 1e+19, 1e+20, 1e+21], "seebeck_coefficient_microvolt_per_K": {"300 K": [412, 220, 74, 55], "600 K": [327, 324, 164, 85], "900 K": [-132, 195, 234, 108]}, "seebeck_coefficient_with_scattering_by_density_of_states_microvolt_per_K": {"300 K": [368, 178, 33, -26], "600 K": [342, 254, 77, -39], "900 K": [-17, 191, 128, -14]}, "seebeck_coefficient_by_axis_microvolt_per_K": {"a": {"300 K": [409, 217, 68, 13], "600 K": [475, 306, 133, 26], "900 K": [316, 339, 189, 47]}, "b": {"300 K": [424, 231, 91, 79], "600 K": [52, 369, 229, 119], "900 K": [-328, 18, 295, 141]}, "c": {"300 K": [413, 221, 73, 51], "600 K": [411, 320, 155, 79], "900 K": [94, 300, 226, 105]}}, "conductivity_over_relaxation_time_1e18_per_ohm_m_s": {"300 K": [0.057, 0.56, 4.9, 26], "600 K": [0.063, 0.47, 4.1, 22], "900 K": [0.42, 0.5, 3.1, 19]}, "conductivity_over_relaxation_time_by_axis_1e18_per_ohm_m_s": {"a": {"300 K": [0.096, 0.94, 7.9, 22], "600 K": [0.086, 0.74, 6.0, 18], "900 K": [0.26, 0.55, 3.9, 15]}, "b": {"300 K": [0.031, 0.32, 3.1, 40], "600 K": [0.059, 0.33, 3.3, 34], "900 K": [0.81, 0.63, 3.2, 30]}, "c": {"300 K": [0.042, 0.42, 3.7, 15], "600 K": [0.043, 0.35, 3.0, 14], "900 K": [0.19, 0.31, 2.2, 12]}}, "undoped_seebeck_coefficient_microvolt_per_K": {"300 K": -199, "600 K": -159, "900 K": -176}, "undoped_seebeck_coefficient_with_scattering_by_density_of_states_microvolt_per_K": {"300 K": 125, "600 K": 13, "900 K": -55}, "undoped_seebeck_coefficient_by_axis_microvolt_per_K": {"a": {"300 K": 847, "600 K": 449, "900 K": 299}, "b": {"300 K": -774, "600 K": -462, "900 K": -353}, "c": {"300 K": 107, "600 K": 71, "900 K": 49}}, "undoped_conductivity_over_relaxation_time_1e18_per_ohm_m_s": {"300 K": 0.00014, "600 K": 0.046, "900 K": 0.43}, "undoped_conductivity_over_relaxation_time_by_axis_1e18_per_ohm_m_s": {"a": {"300 K": 0.00011, "600 K": 0.032, "900 K": 0.24}, "b": {"300 K": 0.00024, "600 K": 0.082, "900 K": 0.88}, "c": {"300 K": 7.8e-05, "600 K": 0.023, "900 K": 0.19}}, "undoped_carriers_of_each_sign_per_cm3": {"300 K": 1000000000000000.0, "600 K": 3.7e+17, "900 K": 4.2e+18}, "fermi_level_below_the_valence_band_top_eV": {"300 K": [-0.06, 0.01, 0.13, 0.32], "600 K": [-0.18, -0.06, 0.09, 0.3], "900 K": [-0.23, -0.16, 0.03, 0.26]}, "conductivity_mass_in_electron_masses": {"300 K": [0.5, 0.5, 0.57, 1.1], "600 K": [0.59, 0.6, 0.69, 1.3], "900 K": [0.82, 0.82, 0.91, 1.5]}, "seebeck_mass_in_electron_masses": {"300 K": [0.53, 0.53, 0.55, 1.9], "600 K": [0.62, 0.63, 0.75, 1.5], "900 K": [0.84, 0.85, 0.95, 1.3]}, "highest_power_factor_over_relaxation_time_1e10_W_per_m_K2_s": {"300 K": 8.7, "600 K": 17, "900 K": 24}, "doping_at_that_power_factor_per_cm3": {"300 K": 7e+20, "600 K": 7e+20, "900 K": 6e+20}, "seebeck_coefficient_at_that_power_factor_microvolt_per_K": {"300 K": 66, "600 K": 101, "900 K": 139}, "with_a_coefficient_of_at_least_100_microvolt_per_K": {"highest_power_factor_over_relaxation_time_1e10_W_per_m_K2_s": {"300 K": 3.2}, "doping_at_that_power_factor_per_cm3": {"300 K": 3e+19}, "seebeck_coefficient_at_that_power_factor_microvolt_per_K": {"300 K": 138}}, "gap_of_these_bands_eV": 0.5}, "ground_state": {"method": "r²SCAN+rVV10", "program": "dft", "energy_above_hull_meV_per_atom": 0, "magnetic_order": "none"}, "notes_on_the_results": {"notes": ["The undoped crystal's own electrons and holes change the coefficient by 10 μV/K or more up to 10¹⁸ per cm³ at 600 K and up to 10¹⁹ at 900 K, and the second set's often at heavier doping and lower temperature too. Those values, of which some even have their sign reversed, hang on the gap, and on giving electrons and holes the same relaxation time. r²SCAN usually makes a gap too narrow. HSE06 gives these bands a gap of 0.83 eV.", "The bands have a gap of 0.50 eV, against a gap of 0.56 eV without spin–orbit coupling.", "Within 0.3 eV of their top, the valence bands have maxima at Γ (one valley) and at a point near k = (0.71, 0, 0.28) (4 valleys, 0.26 eV lower). Here k is in the reciprocal axes of the conventional cell. Valleys with a barrier of under 15 meV between them count as one. Where two bands cross, the interpolation can make the crossing look like a valley.", "The sums count the calculated bands' states within 1.2 eV of the band edges, with BoltzTraP2's limit on the Fermi function's argument (fd._FD_XMAX) set to 60. For the second set, our script finds the mean squared velocity at each energy in bins of 0.005 meV, on up to eight randomly shifted k-meshes.", "BoltzTraP2 interpolated the bands from 612 k-points that symmetry leaves distinct, and misses further points near the edges by about 1 meV. The crystal's lattice planes lie up to 10.2 Å apart, so each k-point near a band edge was put on a line of 16 across the zone, at right angles to those planes. As a check, the sums were repeated with lines of half as many, and with a Fourier series that is smoother from one line to the next, each time with other random shifts. That changes the given tables of Seebeck coefficients and conductivities by 2% or less, with a coefficient's size taken as at least 86 μV/K and at most 500.", "The undoped values hang on the gap, and the coefficient above all on the assumption that electrons and holes have the same relaxation time. At 300 and 600 K the two sets disagree even in its sign, so the bands alone don't settle it. At 300 K they hold only for a perfect crystal, since a real one's defects can outnumber so few carriers.", "The highest power factor is sought among the dopings of 10¹⁷ to 10²¹ per cm³ that give the coefficient the carriers' own sign, and leave the Fermi level within 0.5 eV of the gap. At 300 K its coefficient is under 100 μV/K in size, so the carriers' own conduction of heat would leave a poor thermoelectric."]}, "run_times": {"this_property": ["r²SCAN single point, 2 runs (14 atoms): 13 s (16 k-points) and 17 s (60 k-points) on 4 vCPUs (AMD EPYC).", "r²SCAN single point with band energies (14 atoms, 48 k-points, bands at 53 k-points): 16 s on 16 vCPUs (AMD EPYC).", "r²SCAN single point with band energies (14 atoms, 48 k-points, bands at 4 k-points): 20 s on 4 vCPUs (AMD EPYC).", "r²SCAN+SOC single point with band energies, 3 runs (14 atoms, 36 k-points): from 28 s (bands at 18 k-points) to 2.4 min (bands at 173 k-points) on 16 vCPUs (Intel Xeon), summing to 4.3 min.", "r²SCAN+SOC single point with band energies, 2 runs (14 atoms, 36 k-points): 2.9 min (bands at 188 k-points) and 5.3 min (bands at 187 k-points) on 16 vCPUs (Intel Xeon).", "BoltzTraP2, band interpolation and Boltzmann transport, 3 runs (14 atoms, 10 bands): from 5 s (315 irreducible k-points) to 8 s (612 irreducible k-points) on 4 vCPUs (AMD EPYC), summing to 20 s.", "BoltzTraP2, band interpolation and search for valleys (14 atoms, 10 bands, 243 irreducible k-points): 2 s on 4 vCPUs (AMD EPYC).", "Together these used 3.5 vCPU-hours."]}}